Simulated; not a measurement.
{"material": "amorphous Zr₅₃Ba₄₇ oxynitride with 30% N", "family": "amorphous high-κ oxides", "design": {"base": "Zr", "second": "Ba", "second_percent": 47, "third": null, "third_percent": 0, "fourth": null, "fourth_percent": 0, "nitrogen": 30}, "nominal_atomic_percent": {"Ba": 20.17, "N": 17.13, "O": 39.96, "Zr": 22.74}, "method": "One cell of this glass, which learned potentials quenched from the melt and DFT then relaxed. One cell's values scatter about the glass's. Springs kept the hot anions from pairing. So fast a quench leaves more disorder than a real glass has, and the composition may really crystallise or unmix. VASP then calculated the cells in r²SCAN+rVV10 at one k-point, without spin. A cell counts as relaxed if no force is over 0.15 eV/Å. A learned potential proposes how the ions follow a strain or a field, and directions in which it slides are pinned. That can leave one cell's modulus a fifth too high. The moduli are Voigt's averages, an upper bound. Neighbours are counted within 1.32 times the cation's usual distance to its three nearest anions, and their means are over the cations. The mean bond length averages each kind of bond's median. The formation energy is from the elements' crystals and molecules, whose runs had their own cutoff and k-meshes, with no correction. The electrons' responses are plain r²SCAN's. The spectrum is of independent electrons on a finer mesh, with the empty bands raised by HSE06's shift. Tauc's line is fitted where α is 30,000 to 200,000 per cm, and no gap is given where it ends well below the cells' lowest transitions. The index is at 633 nm, from ε∞ in a finite field, with that spectrum's dispersion.", "check_against_measurements": {"summary": "Against measurements on dense films and bulk glasses of oxides and oxynitrides, this method's mean error, and its root-mean-square error in a change, were: density 1% low and 5% (45 cases); Young's modulus 18% low and 21% (29 cases); index 1% high and 3% (34 cases); dielectric constant κ 3% low and 37% (76 cases); Tauc gap 13% low and 23% (31 cases, and 1 with no value). Over amorphous materials of all sorts, they were 1% high and 2% for 50 bond lengths, and 1% high and 13% for 53 coordination numbers. No formation energy or thermal conductivity was compared.", "properties": {"density": {"bar": "met", "least_change_taken_as_resolved": "12%"}, "Young's modulus": {"bar": "missed, with an error in a change of 21% (23% among films), against a bar of 11% and 64% for predicting no change", "least_change_taken_as_resolved": "26%"}, "refractive index": {"bar": "missed, with an error in a change of 4.1% among films, against a bar of 3.5% and 19% for predicting no change", "least_change_taken_as_resolved": "7%"}, "dielectric constant κ": {"bar": "missed, with an error in a change of 37% (45% among films), against a bar of 15% and 90% for predicting no change", "least_change_taken_as_resolved": "57%"}, "Tauc gap": {"bar": "missed, with an error in a change of 23%, against a bar of 9% and 39% for predicting no change", "least_change_taken_as_resolved": "26%"}, "mean bond length": {"bar": "missed, with an error in a change of 2.7% among films, against a bar of 2% and 22% for predicting no change", "least_change_taken_as_resolved": "4%"}, "mean coordination number": {"bar": "missed, with an error in a change of 13% (15% among films), against a bar of 10% and 69% for predicting no change", "least_change_taken_as_resolved": "17%"}}}, "known_limit": "In the comparison with measurements, five of nine films with much La or Zr had a calculated κ of 1.6 to 1.8 times the measured one, though two of LaLuO₃ had a third too little. So a rise in κ that comes from adding either may not be real.", "atoms_in_the_cell": {"Ba": 21, "N": 18, "O": 42, "Zr": 24}, "density_g_per_cm3": 5.397, "youngs_modulus_gpa": 75.828, "mean_coordination": 5.867, "mean_bond_length_angstrom": 2.446, "formation_energy_ev_per_atom": -2.789, "static_dielectric_constant": 19.503, "refractive_index": 2.198, "tauc_gap_ev": 3.301, "bulk_modulus_gpa": 72.678, "shear_modulus_gpa": 28.59, "electronic_dielectric_constant": 4.553, "hse06_gap_between_levels_at_gamma_ev": 3.122, "failures": [], "structure_from_the_learned_potential": {"cubic_cell_side_angstrom": 12.282, "positions_angstrom": {"Ba": [[6.806, 10.266, 7.057], [5.023, 10.325, 10.44], [4.915, 6.391, 6.237], [9.081, 9.667, 4.11], [1.17, 10.825, 10.1], [5.796, 2.705, 8.391], [4.917, 10.324, 3.519], [11.37, 11.417, 1.623], [9.739, 4.737, 8.192], [8.577, 1.366, 0.991], [3.948, 4.681, 11.646], [11.61, 10.941, 6.57], [0.214, 3.205, 1.852], [8.846, 4.996, 11.707], [9.904, 8.138, 8.661], [3.021, 5.276, 3.112], [11.086, 1.708, 10.206], [11.5, 2.512, 5.546], [7.942, 9.345, 0.231], [1.639, 8.824, 4.246], [5.314, 1.164, 12.069]], "N": [[0.027, 7.246, 2.602], [4.693, 3.798, 5.107], [9.38, 12.19, 5.777], [3.484, 1.848, 7.542], [5.33, 5.911, 1.675], [3.635, 0.603, 4.908], [6.172, 8.607, 1.868], [6.427, 2.038, 3.25], [1.056, 0.557, 0.48], [4.171, 3.14, 1.658], [9.468, 6.667, 3.605], [5.07, 7.489, 11.065], [7.347, 4.784, 3.388], [2.745, 7.156, 7.768], [1.626, 3.834, 6.934], [11.534, 6.723, 12.153], [2.028, 6.713, 11.516], [1.083, 0.481, 5.917]], "O": [[10.147, 2.341, 7.835], [6.764, 7.467, 4.555], [3.9, 8.938, 5.587], [4.02, 0.147, 1.908], [11.382, 4.558, 3.913], [6.885, 11.25, 4.685], [2.816, 7.636, 1.985], [10.962, 4.205, 10.46], [9.9, 12.119, 11.576], [10.305, 6.096, 6.238], [2.118, 4.997, 9.393], [7.107, 11.795, 11.669], [1.059, 6.396, 5.47], [10.024, 9.197, 1.661], [1.79, 10.433, 7.355], [12.049, 6.28, 8.854], [3.916, 9.847, 0.548], [5.418, 8.304, 8.206], [7.41, 5.019, 6.354], [1.215, 1.421, 9.633], [1.031, 9.77, 0.324], [9.992, 11.836, 8.67], [8.431, 6.835, 1.023], [8.908, 12.063, 2.797], [11.43, 8.713, 5.112], [12.036, 1.162, 3.279], [2.202, 2.601, 3.771], [9.867, 3.628, 1.484], [8.989, 2.77, 4.412], [8.224, 6.489, 9.608], [5.221, 5.428, 9.014], [6.857, 3.332, 0.115], [4.398, 11.011, 7.769], [8.031, 9.708, 9.777], [1.25, 3.582, 11.675], [1.717, 11.055, 2.918], [2.906, 9.102, 9.677], [7.273, 1.85, 6.284], [7.435, 0.542, 8.93], [3.182, 12.098, 11.304], [8.473, 8.269, 6.624], [3.756, 2.578, 10.3]], "Zr": [[4.588, 7.862, 0.873], [2.263, 2.984, 8.757], [6.268, 6.999, 9.49], [2.055, 1.668, 11.493], [4.38, 1.72, 3.165], [6.084, 3.931, 1.862], [1.076, 7.767, 0.744], [3.009, 2.811, 5.731], [7.996, 0.592, 4.376], [1.249, 5.865, 7.444], [6.793, 3.464, 4.933], [8.509, 11.591, 10.181], [11.49, 6.674, 4.562], [0.259, 5.481, 10.776], [1.531, 0.555, 3.97], [10.431, 7.295, 1.652], [3.164, 7.126, 9.864], [9.444, 4.354, 3.263], [7.024, 6.845, 2.594], [2.515, 11.271, 0.954], [8.389, 6.621, 5.51], [3.004, 12.262, 6.749], [3.365, 9.175, 7.499], [8.866, 0.915, 7.406]]}}, "structure_relaxed_by_dft": {"cubic_cell_side_angstrom": 12.266, "positions_angstrom": {"Ba": [[6.776, 10.244, 7.008], [5.008, 10.322, 10.427], [4.935, 6.414, 6.215], [9.049, 9.649, 4.113], [1.122, 10.732, 10.054], [5.782, 2.684, 8.373], [4.883, 10.305, 3.508], [11.35, 11.417, 1.619], [9.714, 4.732, 8.188], [8.567, 1.384, 0.966], [3.974, 4.663, 11.648], [11.568, 10.885, 6.571], [0.21, 3.172, 1.816], [8.822, 5.002, 11.694], [9.915, 8.175, 8.714], [2.942, 5.287, 3.113], [11.057, 1.689, 10.183], [11.495, 2.499, 5.539], [7.948, 9.431, 0.309], [1.641, 8.823, 4.234], [5.27, 1.175, 12.071]], "N": [[0.062, 7.175, 2.587], [4.702, 3.802, 5.104], [9.356, 12.143, 5.756], [3.481, 1.864, 7.521], [5.328, 5.919, 1.689], [3.599, 0.599, 4.907], [6.194, 8.595, 1.901], [6.407, 2.01, 3.276], [1.007, 0.6, 0.477], [4.156, 3.149, 1.663], [9.468, 6.65, 3.598], [5.104, 7.546, 11.074], [7.347, 4.77, 3.383], [2.765, 7.128, 7.75], [1.609, 3.833, 6.914], [11.558, 6.741, 12.126], [2.084, 6.67, 11.513], [1.046, 0.445, 5.901]], "O": [[10.135, 2.315, 7.823], [6.825, 7.501, 4.571], [3.918, 8.911, 5.581], [3.967, 0.169, 1.911], [11.386, 4.533, 3.898], [6.848, 11.239, 4.66], [2.824, 7.649, 2.007], [10.951, 4.201, 10.449], [9.869, 12.09, 11.561], [10.335, 6.067, 6.226], [2.093, 4.993, 9.367], [7.087, 11.823, 11.663], [1.099, 6.389, 5.437], [10.05, 9.184, 1.692], [1.772, 10.398, 7.355], [12.029, 6.303, 8.849], [3.943, 9.857, 0.598], [5.406, 8.331, 8.19], [7.433, 5.009, 6.364], [1.186, 1.387, 9.574], [1.048, 9.758, 0.281], [9.951, 11.76, 8.659], [8.446, 6.852, 1.015], [8.846, 12.026, 2.751], [11.42, 8.69, 5.057], [11.993, 1.153, 3.284], [2.192, 2.593, 3.762], [9.863, 3.653, 1.468], [8.984, 2.745, 4.382], [8.229, 6.476, 9.588], [5.133, 5.534, 9.06], [6.824, 3.339, 0.113], [4.375, 11.009, 7.775], [7.95, 9.671, 9.813], [1.256, 3.574, 11.629], [1.685, 11.038, 2.89], [2.916, 9.054, 9.657], [7.278, 1.851, 6.295], [7.417, 0.55, 8.924], [3.138, 12.06, 11.303], [8.505, 8.251, 6.674], [3.743, 2.555, 10.277]], "Zr": [[4.605, 7.856, 0.893], [2.244, 2.976, 8.743], [6.295, 7.066, 9.486], [2.023, 1.651, 11.441], [4.364, 1.723, 3.162], [6.064, 3.951, 1.873], [1.105, 7.742, 0.722], [3.003, 2.82, 5.71], [7.969, 0.587, 4.343], [1.237, 5.867, 7.424], [6.797, 3.452, 4.94], [8.472, 11.566, 10.168], [11.51, 6.65, 4.531], [0.279, 5.456, 10.742], [1.519, 0.546, 3.96], [10.447, 7.278, 1.627], [3.222, 7.065, 9.834], [9.458, 4.341, 3.262], [7.062, 6.852, 2.609], [2.494, 11.243, 0.931], [8.425, 6.61, 5.532], [2.976, 12.25, 6.756], [3.366, 9.162, 7.494], [8.845, 0.892, 7.39]]}}, "run_times": ["melt and quench on the learned potential PET-MAD-S 1.6 (with VASP's single points, to correct its pressure), 6 runs (98 to 105 atoms): 7,634 to 9,557 s each on 4 vCPUs (AMD EPYC).", "r²SCAN+rVV10 relaxation in VASP, 6 runs (98 to 105 atoms): 688 to 1,620 s each on 16 vCPUs (AMD EPYC, Intel Xeon).", "r²SCAN response to a field in VASP, 4 runs (98 to 105 atoms): 1,868 to 4,744 s each on 16 vCPUs (AMD EPYC, Intel Xeon).", "r²SCAN+rVV10 force constants in VASP, 4 runs (98 to 105 atoms): 1,052 to 1,100 s each on 16 vCPUs (AMD EPYC, Intel Xeon).", "r²SCAN+rVV10 elastic constants in VASP, 6 runs (98 to 105 atoms): 1,124 to 1,829 s each on 16 vCPUs (AMD EPYC, Intel Xeon).", "HSE06 levels in VASP, 4 runs (98 to 105 atoms): 368 to 654 s each on 16 vCPUs (AMD EPYC, Intel Xeon).", "r²SCAN optical spectrum in VASP, 4 runs (98 to 105 atoms): 971 to 1,563 s each on 16 vCPUs (AMD EPYC, Intel Xeon)."]}